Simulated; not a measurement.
{"formula": "La2CuAsS5", "space_group": "Cmc2_1", "property": "phonon spectrum", "method": {"name": "harmonic phonons by finite displacements in r²SCAN", "program": "Our DFT code for the forces and phonopy 4.13 for the interpolation, with our own scripts for the force constants and sums", "known_error": "In our tests of r²SCAN, 11 of 136 crystals with a measured structure had an imaginary mode, and in 7 crystals whose lowest mode was at 20i to 73i cm⁻¹, VASP's lay within 9 cm⁻¹ of it."}, "notes": ["The force constants are from frozen waves at 6 distinct wavevectors, on a superlattice that is at least 8 Å across.", "The LO–TO splitting is from Born charges and ε∞ found by perturbation theory in our DFT code with r²SCAN.", "The optical frequencies at Γ are without the shift of the longitudinal modes.", "The zone's boundary is listed only where a wave doubles the cell.", "The dispersion's lines are in the reciprocal axes of the conventional cell, and run from Γ up to the wave that doubles the primitive cell. A point with * is interpolated, which is least sure for the lowest branches, and can make a real mode imaginary. At ζ = 0 the longitudinal modes have their shift for that direction. On a superlattice under 10 Å across, a low mode with * can be off by half or more, as one was in our test of HfVGe. A mode with * that lies below the lowest calculated one may be the interpolation's own error.", "A negative frequency is an imaginary one.", "Wavevectors q are in the reciprocal axes of the conventional cell. After ≡ comes the shortest equivalent one.", "The remaining notes are on the crystal's structure and ground state.", "r²SCAN puts Cu's and Ag's filled d levels too high, so such a compound's gap is typically 0.6 to 1.1 eV too narrow, and can close."], "caution": "Some of these results are doubtful; see the notes after them.", "structure": {"cell": {"a": 4.062, "b": 17.313, "c": 11.367}, "sites": [["La", "4a", 0, 0.1175, 0], ["La", "4a", 0, 0.1215, 0.3764], ["Cu", "4a", 0, 0.2455, 0.5748], ["As", "4a", 0, 0.4098, 0.2099], ["S", "4a", 0, 0.0355, 0.6229], ["S", "4a", 0, 0.3014, 0.3625], ["S", "4a", 0, 0.3091, 0.0368], ["S", "4a", 0, 0.3538, 0.6854], ["S", "4a", 0, 0.4919, 0.3892]], "relaxed_in": "r²SCAN", "starting_structure": "a calculated one from the Alexandria database"}, "values": {"has_imaginary_modes": true, "most_imaginary_frequency_cm-1": -77, "most_imaginary_at": "q = (1/2, 1/2, 0)", "highest_frequency_cm-1": 328, "optical_frequencies_at_gamma_cm-1": [38, 44, 51, 51, 65, 70, 76, 85, 86, 89, 93, 99, 102, 102, 106, 114, 119, 124, 130, 133, 135, 139, 140, 143, 146, 163, 169, 170, 178, 184, 188, 189, 191, 192, 193, 200, 212, 222, 234, 237, 248, 249, 261, 265, 269, 282, 285, 305, 305, 321, 325], "highest_longitudinal_frequency_at_gamma_cm-1": 328, "frequencies_at_zone_boundary_cm-1": {"q = (1/2, 1/2, 0)": [-77, -69, 61, 64, 71, 77, 81, 81, 82, 89, 90, 93, 101, 105, 106, 107, 114, 115, 121, 124, 128, 135, 145, 148, 152, 153, 153, 159, 170, 175, 185, 185, 188, 201, 203, 206, 207, 207, 217, 220, 230, 239, 240, 244, 249, 260, 263, 268, 273, 285, 307, 307, 325, 326], "q = (1/2, 1/2, 1/2)": [-74, -74, 63, 63, 73, 73, 80, 80, 89, 89, 93, 93, 105, 105, 107, 107, 115, 115, 122, 122, 128, 128, 146, 146, 150, 150, 156, 156, 176, 176, 185, 185, 199, 199, 202, 202, 206, 206, 214, 214, 238, 238, 244, 244, 251, 251, 265, 265, 281, 281, 307, 307, 325, 325], "q = (0, 0, 1/2)": [21, 21, 30, 30, 58, 58, 66, 66, 79, 79, 81, 81, 89, 89, 100, 100, 104, 104, 113, 113, 126, 126, 136, 136, 145, 145, 157, 157, 170, 170, 177, 177, 187, 187, 191, 191, 191, 191, 214, 214, 236, 236, 250, 250, 258, 258, 266, 266, 285, 285, 305, 305, 326, 326], "q = (1, 0, 0) ≡ (0, 1, 0)": [31, 35, 39, 45, 51, 59, 64, 70, 76, 77, 81, 88, 88, 89, 93, 98, 104, 105, 107, 108, 124, 126, 133, 138, 138, 146, 158, 166, 168, 170, 180, 180, 182, 184, 185, 187, 192, 194, 197, 210, 216, 237, 248, 252, 260, 269, 273, 273, 281, 296, 305, 305, 320, 324], "q = (1, 0, 1/2) ≡ (0, 1, 1/2)": [37, 37, 48, 48, 55, 55, 63, 63, 73, 73, 83, 83, 91, 91, 93, 93, 99, 99, 105, 105, 127, 127, 137, 137, 139, 139, 143, 143, 173, 173, 179, 179, 185, 185, 190, 190, 191, 191, 207, 207, 230, 230, 248, 248, 262, 262, 276, 276, 284, 284, 305, 305, 324, 324]}, "dispersion_cm-1": {"(ζ, 0, 0)": {"ζ = 0": [0, 0, 0, 38, 44, 51, 51, 65, 70, 76, 85, 86, 89, 93, 99, 102, 103, 106, 114, 119, 124, 130, 133, 139, 140, 143, 143, 146, 163, 169, 170, 179, 188, 189, 191, 192, 193, 200, 212, 222, 234, 237, 248, 249, 261, 263, 265, 269, 282, 285, 305, 314, 321, 325], "ζ = 1/2*": [-76, -69, 61, 65, 69, 76, 81, 81, 83, 88, 90, 93, 102, 104, 104, 111, 112, 117, 119, 126, 127, 134, 146, 147, 149, 153, 156, 159, 175, 176, 180, 185, 187, 201, 202, 206, 207, 208, 217, 221, 231, 238, 240, 245, 247, 260, 264, 267, 274, 285, 307, 307, 325, 326], "ζ = 7/12*": [-79, -59, 56, 60, 69, 75, 78, 81, 83, 86, 89, 89, 102, 106, 106, 111, 112, 117, 119, 125, 129, 136, 146, 149, 150, 153, 157, 159, 171, 178, 181, 185, 187, 200, 203, 206, 206, 207, 217, 218, 231, 240, 240, 244, 246, 259, 262, 264, 274, 286, 307, 308, 324, 325], "ζ = 1": [31, 35, 39, 45, 51, 59, 64, 70, 76, 77, 81, 88, 88, 89, 93, 98, 104, 105, 107, 108, 124, 126, 133, 138, 138, 146, 158, 166, 168, 170, 180, 180, 182, 184, 185, 187, 192, 194, 197, 210, 216, 237, 248, 252, 260, 269, 273, 273, 281, 296, 305, 305, 320, 324]}, "(0, ζ, 0)": {"ζ = 0": [0, 0, 0, 38, 44, 51, 55, 65, 70, 76, 85, 86, 89, 99, 102, 102, 106, 112, 114, 119, 124, 130, 135, 139, 140, 142, 146, 155, 163, 169, 173, 178, 184, 188, 189, 191, 192, 193, 200, 222, 231, 234, 241, 249, 259, 265, 267, 280, 282, 295, 305, 305, 321, 325], "ζ = 1/12*": [-1, 4, 7, 38, 44, 51, 55, 65, 71, 76, 85, 86, 89, 98, 102, 102, 106, 111, 115, 119, 124, 130, 135, 139, 140, 142, 146, 155, 163, 169, 173, 178, 184, 188, 189, 191, 192, 194, 201, 222, 230, 235, 240, 249, 259, 265, 267, 280, 282, 295, 305, 305, 321, 325], "ζ = 1/2*": [15, 22, 37, 47, 50, 51, 56, 67, 70, 79, 79, 87, 89, 92, 98, 103, 106, 108, 111, 115, 122, 128, 136, 137, 139, 146, 150, 157, 165, 172, 176, 179, 184, 185, 187, 189, 192, 196, 202, 215, 219, 239, 243, 252, 261, 266, 268, 278, 282, 295, 305, 305, 321, 324], "ζ = 1": [31, 35, 39, 45, 51, 59, 64, 70, 76, 77, 81, 88, 88, 89, 93, 98, 104, 105, 107, 108, 124, 126, 133, 138, 138, 146, 158, 166, 168, 170, 180, 180, 182, 184, 185, 187, 192, 194, 197, 210, 216, 237, 248, 252, 260, 269, 273, 273, 281, 296, 305, 305, 320, 324]}, "(0, 0, ζ)": {"ζ = 0": [0, 0, 0, 38, 46, 51, 64, 65, 71, 76, 85, 86, 89, 93, 100, 102, 102, 106, 119, 123, 124, 133, 134, 135, 139, 143, 146, 163, 165, 170, 178, 184, 185, 188, 189, 191, 192, 197, 212, 218, 230, 237, 248, 248, 258, 261, 266, 269, 283, 285, 305, 305, 325, 328], "ζ = 1/4*": [10, 17, 33, 33, 41, 55, 65, 66, 74, 78, 84, 87, 89, 93, 100, 103, 103, 105, 110, 118, 122, 133, 135, 138, 138, 146, 149, 163, 165, 172, 175, 183, 185, 188, 190, 191, 191, 193, 212, 217, 233, 237, 249, 249, 258, 260, 266, 267, 284, 285, 305, 305, 325, 328], "ζ = 1/2": [21, 21, 30, 30, 58, 58, 66, 66, 79, 79, 81, 81, 89, 89, 100, 100, 104, 104, 113, 113, 126, 126, 136, 136, 145, 145, 157, 157, 170, 170, 177, 177, 187, 187, 191, 191, 191, 191, 214, 214, 236, 236, 250, 250, 258, 258, 266, 266, 285, 285, 305, 305, 326, 326]}}, "density_of_states": {"bin_width_cm-1": 20, "percent_of_modes": [0, 2, 4, 8, 9, 10, 8, 9, 5, 10, 8, 4, 7, 5, 2, 5, 3], "percent_imaginary": 2.1}, "mean_frequency_cm-1": null, "zero_point_energy_meV_per_atom": null, "vibrational_entropy_J_per_K_mol_atoms": null, "isochoric_heat_capacity_J_per_K_mol_atoms": null}, "ground_state": {"method": "r²SCAN", "program": "our DFT code", "energy_above_hull_meV_per_atom": 109, "magnetic_order": "none"}, "notes_on_the_results": {"notes": ["There are imaginary modes at 2 of the 6 wavevectors that were calculated. The lowest calculated mode is 77i cm⁻¹ at q = (1/2, 1/2, 0). It has 67% of its kinetic energy on S and 18% on Cu. S moves furthest. So the crystal would distort at 0 K, unless zero-point motion prevents it. Heat can make such a structure stable, which harmonic phonons can't show.", "The sums over the modes don't count as values, since they need every mode to be real. With every imaginary mode, which is 2.1% of all, taken as a real one of the same size, the sums over the zone give a mean frequency of 166 cm⁻¹, a zero-point energy of 30.8 meV per atom, and at 298 K an entropy of 34.9 and a heat capacity of 23.4 J/(K·mol of atoms). The lowest gap in the spectrum runs from 296 to 305 cm⁻¹."]}, "run_times": {"this_property": ["Our DFT code, r²SCAN single point, 145 runs: from 21 s (18 atoms, 160 k-points) to 3.5 min (36 atoms, 80 k-points) on 16 vCPUs, summing to 4.0 h.", "Our DFT code, r²SCAN DFPT permittivity and Born charges with their ground state (18 atoms, 81 k-points, further k-points of its own for the field's response): 1.9 min on 16 vCPUs (AMD EPYC).", "phonopy, phonon spectrum and thermal properties from given force constants (18 atoms): 3 s on 4 vCPUs (AMD EPYC).", "phonopy, phonon density of states from given force constants (18 atoms): 2 s on 4 vCPUs (AMD EPYC).", "phonopy, phonon dispersion from given force constants (18 atoms): 1 s on 4 vCPUs (AMD EPYC).", "Together these used 64 vCPU-hours."]}}